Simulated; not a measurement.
{"formula": "BiOBr", "space_group": "P4/nmm", "property": "an insulator's quasiparticle gap, with spin–orbit coupling", "method": {"name": "G₀W₀ with spin–orbit coupling, starting from the crystal as relaxed in r²SCAN+rVV10", "program": "dft", "run_in": "G₀W₀ with spin–orbit coupling", "as_run": ["G₀W₀ from r²SCAN, by the DFT code, on the structure that r²SCAN+rVV10 relaxed in the DFT code, with the screening's full dependence on frequency and without phonons. Each band edge is then moved as spin–orbit coupling moves it in r²SCAN."], "by_quantity": ["band gap, least direct gap: G₀W₀ from r²SCAN, plus r²SCAN's shift by spin–orbit coupling"], "in_general": "One step of many-body perturbation theory corrects the band edges, usually r²SCAN's. With elements beyond Ni, each then moves as spin–orbit coupling moves it in r²SCAN. Excitons and phonons are left out. On 23 heavy-atom crystals it missed measured gaps by 0.2 eV on average and 0.9 at worst, mostly too wide. Beyond those, CsF's was 0.8 too narrow. Copper's filled d levels make gaps about 1 eV too narrow, probably partly because our basis is incomplete. The DFT code calculates the quasiparticle levels, and r²SCAN's with and without the coupling. Our own scripts extrapolate the first in plane waves and k-points, interpolate them onto the crystal's denser bands, and add the coupling's effect.", "caveats": ["No parameter was fitted to measurement, but r²SCAN is G₀W₀'s usual start here because it came nearest to measured gaps in tests, which may have included this crystal."]}, "notes": ["G₀W₀ from r²SCAN, by the DFT code, on the structure that r²SCAN+rVV10 relaxed in the DFT code, with the screening's full dependence on frequency and without phonons. Each band edge is then moved as spin–orbit coupling moves it in r²SCAN."], "caution": "Some of these results are doubtful; see the notes after them.", "structure": {"origin_choice": 2, "cell": {"a": 3.919, "c": 8.161}, "sites": [["Bi", "2c", 0.25, 0.25, 0.1525], ["O", "2a", 0.75, 0.25, 0], ["Br", "2c", 0.25, 0.25, 0.6576]], "relaxed_in": "r²SCAN+rVV10", "starting_structure": "a measured one from the Crystallography Open Database"}, "values": {"band_gap_by_G₀W₀_plus_r²SCAN's_shift_by_spin–orbit_coupling_in_eV": 3.19, "least_direct_gap_by_G₀W₀_plus_r²SCAN's_shift_by_spin–orbit_coupling_in_eV": 3.51, "excess_of_the_least_direct_gap_over_the_band_gap_by_G₀W₀_plus_r²SCAN's_shift_by_spin–orbit_coupling_in_eV": 0.32}, "notes_on_the_results": {"notes": ["Band gap in G₀W₀, with spin–orbit coupling: 3.19 eV, indirect, from a point near k = (0.4, 0, 0.5) to Z. The least direct gap is 3.51 eV, at Z. Here k is in the reciprocal axes of the conventional cell. Without the coupling the band gap is 3.53 eV. The steps and the error that follow are of that gap.", "In r²SCAN without rVV10, G₀W₀'s two edge states lie 2.57 eV apart. With bare exact exchange in place of r²SCAN's exchange and correlation they would lie 9.0 eV apart, so screening takes back 5.5 eV. The quasiparticles' weights Z are 0.78 at the top and 0.82 at the bottom.", "Convergence: 64 k-points, with the screening and the empty bands cut off at 100 eV, give an unconverged 3.15 eV. Extrapolating the mesh, from 16 and 64 points, changes that by −0.01 eV. Extrapolating the basis, by runs with harder PAW files and cutoffs of up to 260 eV on a coarser mesh, and by a remainder that is fitted to higher cutoffs in small cells, changes it by +0.39 eV. An edge lies between the mesh's points, where the correction is interpolated. The numerical error is about ±0.10 eV, mostly from the basis."], "on_the_method": {"caveats": ["An edge lies between the mesh's points, where the correction is interpolated. The numerical error is about ±0.10 eV, mostly from the basis."], "uncertainty_of_the_calculation": {"band gap": "0.1 eV"}}}, "run_times": {"this_calculation": ["G₀W₀@r²SCAN quasiparticle energies with their ground state, 6 runs (6 atoms): from 6 s (4 k-points, 313 bands, 100 eV screening cutoff) to 2.2 min (64 k-points, 313 bands, 100 eV screening cutoff) on 4 vCPUs (AMD EPYC), summing to 5.6 min.", "r²SCAN+rVV10 single point with band energies, 2 runs (6 atoms, 64 k-points): 3 s (bands at 2 k-points) and 5 s (bands at 6 k-points) on 4 vCPUs (AMD EPYC).", "r²SCAN single point, 2 runs (6 atoms): 2 s (64 k-points) and 4 s (294 k-points) on 4 vCPUs (AMD EPYC).", "r²SCAN single point with band energies, 3 runs (6 atoms, 64 k-points): from 3 s (bands at 2 k-points) to 6 s (bands at 71 k-points) on 4 vCPUs (AMD EPYC), summing to 13 s.", "r²SCAN+SOC single point with band energies (6 atoms, 64 k-points, with a search for the band edges over many further k-points): 20 s on 16 vCPUs (AMD EPYC).", "Together these used 29 vCPU-minutes."]}}